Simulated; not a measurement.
{"material": "amorphous SiO₂/largely crystalline HfO₂ with an oxide layer of Ac, at 3.6×10¹⁴ cations/cm²", "family": "thinner and thicker dipole layers between amorphous silica and largely crystalline hafnia", "design": {"dopant": "Ac", "codopant": null, "share": 50, "cations": 4}, "added_cations_1e14_per_cm2": {"Ac": 3.63}, "method": "Learned potentials made this structure. NEP89 quenched the two films, and PET-MAD relaxed them, and then, with every mass set to 25 u, melted the middle of the stack at 5000 K, held it at 3200 K for 4.5 ps, cooled it to 1400 K in 9 ps and then to 100 K, and relaxed it. r²SCAN at 500 eV (PAW, Γ point, dipole correction) then relaxed it for up to 12 steps, towards 0.12 eV/Å. Atoms tagged 0 stayed where the potentials put them, and those tagged 2 moved as one body. The undoped stacks' and crystalline oxides' values were calculated beforehand in the DFT code, with the same PAW files. A threshold shift is the vacuum step of a blank, which is the same stack with a layer of HfO₂, less this stack's. The blank's layer has as many cations as this one. What HSE06 adds to the blank is taken from a blank with eight. No cell was tested for whether bonds still join the silica to the hafnia.", "check_against_measurements": "At this dose the method failed its check. With La, Al and Y, mean shifts from the blank were 0.165 V off, where predicting no shift gives 0.166, though the three came out in the measured order. From the stack with no layer, which wasn't the check's zero, they were 0.05 V off. The measured values were interpolated or scaled from other doses, and the other elements and quantities are unchecked at this one. No measured shift was compared for Ac.", "limits": "There is no silicon channel, gate metal or fixed charge, and the layer was put at the interface by hand. The potentials have no explicit long-range electrostatics. PET-MAD's energies favour large dipoles more than r²SCAN's do, so it probably exaggerates differences between layers. The slab's free faces can set its gap. The melt's height is fixed by an assumed volume for each oxide, which the added thickness mostly repeats.", "note": "This is one small glass. Its step scatters from glass to glass by 0.6 to 1.2 V, depending on the layer, so only the mean of many is a prediction. A state's shares are as the DFT code divides it among the atoms, and another division would give other shares.", "zero_of_the_shifts": "The blank only adds HfO₂ to HfO₂, which should shift nothing, yet its vacuum step lies 0.21 ± 0.05 V from that of the stack with no layer, for an unknown cause. So the zero of these shifts is unsure by about that much, and those from the blank were mostly more negative than the measured ones.", "threshold_shift_of_all_cells_V": {"mean": -0.321, "standard_error": 0.074, "cells": 128, "mean_from_the_stack_with_no_layer": -0.108}, "r2SCAN": {"vacuum_step_hafnia_less_silica_eV": -1.882, "slab_gap_eV": 3.413, "highest_filled_state_shares": {"Si": 0.03, "O": 0.95, "Hf": 0.0, "Ac": 0.01}, "lowest_empty_state_shares": {"Si": 0.0, "O": 0.41, "Hf": 0.59, "Ac": 0.0}, "threshold_shift_V": 0.189, "largest_force_left_eV_per_angstrom": 0.087, "dopants": {"Ac": {"effective_coordination_number": 5.67, "oxygen_bond_angstrom": 2.56, "share_of_its_oxygens_on_Si": 0.7, "share_of_its_oxygens_on_Hf": 0.45}}, "Si_O_Si_bridges": 42, "oxygens_on_one_Si": 12, "O_O_bonds": 0}, "structure_from_the_learned_potentials": {"cell_angstrom": [10.5, 10.5, 28.0], "elements": "Si Si O O O Si O Si Si O O Si O O Si O O O O O O Si O O Si Si Si Si O O O Si O O O O Si O Si O O O O O Si O O O Si O O Si O Si O O Si O O O Si O Si O O O O O Si O Si O Hf O Hf O O O O O O O O O Hf Hf Hf Hf O O O O O O O Hf Hf Hf O O O O O Hf Hf O O O O Hf O Hf O O O Hf O Hf Hf O Hf O O Hf O O O O Hf Hf Hf O Hf O O O O O Hf O Hf O O O Ac Ac Ac O O O O O Ac O", "tags": "1101001110111000010010110100001001100010000000110111110001011111001110111111111111212121212221121122212222212222121221221212122121211121211112221111111111", "positions_angstrom": [[10.452, 7.018, 13.168], [6.718, 8.142, 9.192], [6.332, 1.3, 5.145], [9.465, 4.499, 15.666], [5.314, 8.679, 8.352], [4.929, 1.329, 5.999], [5.904, 2.716, 10.058], [7.238, 3.683, 10.29], [1.048, 0.045, 12.046], [9.841, 3.925, 6.872], [4.491, 6.23, 10.158], [8.66, 3.058, 12.957], [1.26, 3.841, 11.311], [1.359, 10.039, 5.392], [8.41, 9.022, 7.339], [3.289, 8.158, 5.572], [5.456, 6.79, 6.368], [8.876, 7.0, 13.245], [3.045, 9.826, 7.585], [9.927, 9.384, 6.91], [2.068, 5.669, 9.843], [8.284, 3.799, 7.334], [3.125, 2.471, 9.976], [1.335, 0.456, 13.653], [10.483, 0.13, 6.037], [1.282, 9.621, 14.559], [7.74, 1.018, 5.919], [6.879, 6.454, 7.063], [4.402, 2.863, 6.079], [0.426, 1.409, 6.907], [0.993, 1.294, 10.999], [3.821, 6.833, 6.351], [3.861, 0.31, 5.308], [10.148, 3.565, 13.413], [1.668, 4.042, 15.399], [8.003, 7.577, 6.734], [0.567, 2.962, 7.298], [3.082, 6.84, 7.829], [1.48, 2.634, 10.259], [7.867, 2.301, 6.906], [8.279, 9.181, 8.931], [9.19, 0.723, 5.166], [6.716, 6.516, 8.682], [3.444, 5.372, 5.724], [4.472, 10.071, 8.358], [1.948, 3.514, 6.724], [3.922, 2.949, 17.277], [4.553, 0.231, 9.88], [2.856, 9.693, 5.954], [0.617, 5.963, 14.272], [8.32, 3.072, 11.354], [3.428, 5.799, 9.023], [6.375, 7.872, 10.754], [0.241, 4.423, 14.67], [8.104, 3.951, 8.926], [0.556, 2.949, 8.916], [3.469, 4.04, 6.674], [2.3, 9.578, 11.776], [7.447, 10.14, 6.701], [0.652, 10.075, 16.022], [5.732, 6.346, 11.181], [4.67, 1.599, 12.064], [1.695, 5.407, 11.406], [5.388, 6.592, 12.738], [3.98, 4.497, 8.179], [5.157, 0.792, 7.532], [0.488, 6.464, 11.743], [8.398, 1.531, 13.486], [4.552, 1.828, 10.459], [7.414, 4.981, 6.638], [8.587, 10.385, 13.156], [9.899, 10.176, 12.172], [7.392, 6.809, 18.64], [9.144, 2.502, 19.191], [7.319, 1.036, 18.559], [7.486, 3.926, 13.673], [9.308, 0.025, 18.271], [0.19, 4.831, 18.164], [7.936, 7.602, 16.826], [0.442, 7.946, 17.167], [7.728, 4.973, 17.862], [0.384, 2.416, 17.18], [2.221, 9.514, 22.846], [5.798, 7.924, 19.201], [2.219, 2.83, 21.321], [1.994, 3.786, 17.418], [5.718, 8.079, 21.326], [9.106, 9.286, 16.553], [3.969, 6.676, 20.84], [5.734, 2.603, 19.141], [9.22, 9.51, 22.851], [7.469, 9.198, 21.034], [2.218, 1.454, 22.793], [9.223, 7.508, 19.208], [2.147, 2.644, 19.164], [3.971, 0.165, 22.418], [2.208, 9.203, 17.234], [9.165, 3.64, 17.437], [2.219, 6.704, 22.796], [0.469, 9.197, 21.031], [0.472, 6.677, 20.84], [8.837, 9.698, 14.651], [0.469, 3.948, 21.028], [5.719, 2.831, 21.321], [7.47, 0.163, 22.419], [2.217, 4.262, 22.847], [7.468, 6.678, 20.84], [5.453, 5.529, 18.505], [3.968, 1.426, 20.837], [7.47, 5.414, 22.42], [0.472, 1.426, 20.835], [9.22, 2.83, 21.32], [2.613, 5.652, 17.855], [5.721, 4.259, 22.85], [5.548, 0.135, 18.638], [3.969, 5.414, 22.422], [7.471, 1.426, 20.836], [5.36, 9.625, 16.277], [0.47, 5.413, 22.419], [9.22, 6.701, 22.794], [0.36, 1.221, 18.783], [3.97, 3.948, 21.033], [2.204, 7.905, 19.171], [9.22, 8.08, 21.325], [5.416, 4.614, 15.598], [3.972, 9.2, 21.03], [9.219, 1.45, 22.789], [5.266, 0.324, 14.704], [2.22, 8.08, 21.324], [3.91, 1.302, 18.623], [0.47, 0.165, 22.417], [3.957, 8.094, 17.161], [4.029, 6.888, 18.74], [7.366, 2.497, 17.073], [5.719, 9.508, 22.855], [3.671, 0.183, 16.905], [9.22, 4.26, 22.848], [2.015, 0.082, 18.727], [5.81, 3.901, 17.48], [7.251, 10.2, 16.881], [0.548, 6.712, 18.693], [5.72, 1.448, 22.788], [7.47, 3.948, 21.031], [5.717, 6.699, 22.796], [5.608, 2.524, 14.082], [3.361, 6.427, 14.594], [4.846, 9.523, 12.576], [6.715, 5.072, 10.986], [7.162, 9.934, 12.579], [2.668, 8.903, 15.071], [5.443, 8.089, 14.964], [0.595, 8.382, 13.754], [7.23, 6.333, 14.63], [2.82, 5.596, 12.544]]}, "structure_after_r2SCAN": {"cell_angstrom": [10.5, 10.5, 28.0], "elements": "Si Si O O O Si O Si Si O O Si O O Si O O O O O O Si O O Si Si Si Si O O O Si O O O O Si O Si O O O O O Si O O O Si O O Si O Si O O Si O O O Si O Si O O O O O Si O Si O Hf O Hf O O O O O O O O O Hf Hf Hf Hf O O O O O O O Hf Hf Hf O O O O O Hf Hf O O O O Hf O Hf O O O Hf O Hf Hf O Hf O O Hf O O O O Hf Hf Hf O Hf O O O O O Hf O Hf O O O Ac Ac Ac O O O O O Ac O", "tags": "1101001110111000010010110100001001100010000000110111110001011111001110111111111111212121212221121122212222212222121221221212122121211121211112221111111111", "positions_angstrom": [[10.001, 6.736, 12.974], [6.73, 8.142, 9.185], [6.332, 1.3, 5.145], [8.983, 4.237, 15.508], [5.314, 8.679, 8.352], [4.929, 1.329, 5.999], [5.763, 2.638, 9.982], [7.116, 3.586, 10.197], [0.648, -0.068, 11.907], [9.841, 3.925, 6.872], [4.416, 6.272, 10.119], [8.385, 2.862, 12.803], [1.277, 3.79, 11.338], [1.359, 10.039, 5.392], [8.41, 9.022, 7.339], [3.289, 8.158, 5.572], [5.456, 6.79, 6.368], [8.439, 6.6, 13.081], [3.045, 9.826, 7.585], [9.927, 9.384, 6.91], [1.961, 5.632, 9.755], [8.284, 3.799, 7.334], [3.005, 2.358, 9.936], [0.878, 0.168, 13.553], [10.483, 0.13, 6.037], [0.714, 9.3, 14.39], [7.74, 1.018, 5.919], [6.879, 6.454, 7.063], [4.402, 2.863, 6.079], [0.426, 1.409, 6.907], [0.745, 1.292, 11.012], [3.821, 6.833, 6.351], [3.861, 0.31, 5.308], [9.841, 3.435, 13.215], [1.148, 3.77, 15.298], [8.003, 7.577, 6.734], [0.567, 2.962, 7.298], [3.082, 6.84, 7.829], [1.392, 2.574, 10.279], [7.867, 2.301, 6.906], [8.279, 9.181, 8.931], [9.19, 0.723, 5.166], [6.716, 6.516, 8.682], [3.444, 5.372, 5.724], [4.472, 10.071, 8.358], [1.948, 3.514, 6.724], [3.221, 2.577, 17.174], [4.458, 0.166, 9.88], [2.856, 9.693, 5.954], [0.219, 5.766, 14.145], [8.142, 2.827, 11.205], [3.366, 5.781, 9.008], [6.38, 7.833, 10.732], [-0.211, 4.242, 14.535], [8.104, 3.951, 8.926], [0.556, 2.949, 8.916], [3.469, 4.04, 6.674], [1.882, 9.468, 11.55], [7.447, 10.14, 6.701], [0.005, 9.722, 15.841], [5.71, 6.302, 11.092], [4.433, 1.495, 12.044], [1.486, 5.404, 11.297], [5.277, 6.541, 12.608], [3.98, 4.497, 8.179], [5.157, 0.792, 7.532], [0.094, 6.225, 11.554], [8.263, 1.362, 13.461], [4.433, 1.766, 10.463], [7.414, 4.981, 6.638], [8.203, 10.254, 12.961], [9.484, 10.085, 11.936], [6.684, 6.415, 18.407], [8.425, 2.087, 18.973], [6.639, 0.63, 18.308], [7.137, 3.63, 13.465], [8.611, -0.382, 18.056], [-0.516, 4.402, 18.055], [7.31, 7.272, 16.691], [-0.316, 7.573, 16.991], [7.057, 4.576, 17.651], [-0.29, 2.032, 16.972], [1.483, 9.037, 22.653], [5.076, 7.498, 19.031], [1.48, 2.353, 21.127], [1.315, 3.392, 17.278], [4.98, 7.602, 21.133], [8.452, 8.946, 16.308], [3.231, 6.199, 20.647], [5.068, 2.145, 18.94], [8.482, 9.033, 22.658], [6.73, 8.721, 20.84], [1.48, 0.977, 22.6], [8.497, 7.076, 19.056], [1.414, 2.203, 19.0], [3.233, -0.312, 22.225], [1.481, 8.805, 17.073], [8.512, 3.263, 17.203], [1.481, 6.228, 22.602], [-0.269, 8.72, 20.837], [-0.266, 6.2, 20.646], [8.298, 9.418, 14.394], [-0.269, 3.471, 20.834], [4.981, 2.354, 21.127], [6.732, -0.314, 22.226], [1.478, 3.786, 22.654], [6.729, 6.201, 20.647], [4.737, 5.175, 18.161], [3.23, 0.95, 20.643], [6.731, 4.937, 22.226], [-0.267, 0.949, 20.642], [8.481, 2.353, 21.127], [1.87, 5.265, 17.717], [4.982, 3.782, 22.656], [4.87, -0.296, 18.359], [3.23, 4.937, 22.228], [6.732, 0.949, 20.643], [4.654, 9.164, 16.146], [-0.268, 4.936, 22.225], [8.481, 6.224, 22.6], [-0.343, 0.825, 18.574], [3.231, 3.471, 20.839], [1.454, 7.481, 19.006], [8.481, 7.603, 21.131], [4.901, 4.059, 15.383], [3.234, 8.723, 20.836], [8.481, 0.973, 22.596], [4.515, -0.29, 14.51], [1.482, 7.604, 21.13], [3.209, 0.882, 18.418], [-0.268, -0.312, 22.223], [3.21, 7.706, 17.053], [3.303, 6.47, 18.57], [6.722, 2.096, 16.815], [4.98, 9.031, 22.661], [2.935, -0.212, 16.751], [8.482, 3.784, 22.654], [1.286, -0.335, 18.58], [5.141, 3.483, 17.254], [6.588, 9.88, 16.578], [-0.186, 6.31, 18.496], [4.982, 0.971, 22.594], [6.732, 3.471, 20.837], [4.978, 6.222, 22.602], [5.679, 1.746, 14.067], [2.929, 6.011, 14.658], [4.289, 9.233, 12.274], [6.613, 4.981, 10.872], [6.677, 10.148, 12.469], [2.005, 8.485, 14.978], [4.87, 7.507, 15.093], [0.018, 8.183, 13.458], [6.751, 5.879, 14.488], [2.534, 5.868, 12.418]]}, "run_times": ["melt and quench of 2 cells with the learned potential PET-MAD, 64 runs (154 atoms): 1,925 to 4,629 s each on 4 vCPUs (AMD EPYC, Intel Xeon).", "r²SCAN relaxation, 128 runs (154 atoms): 229 to 1,231 s each on 16 vCPUs (AMD EPYC, Intel Xeon).", "HSE06 single point, 4 runs (154 atoms): 626 to 1,275 s each on 16 vCPUs (AMD EPYC)."]}